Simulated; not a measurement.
{"formula": "K2BeO2", "space_group": "P2_1/c", "property": "effective masses", "method": {"name": "r²SCAN without spin–orbit coupling or phonons, as the bare bands' conductivity masses, averaged over each edge's carriers at 300 K", "program": "The DFT code and BoltzTraP2 26.3.1", "known_error": "We have no test on bands as narrow as its holes', whose masses depend strongly on the functional, and whose real carriers often hop as small polarons, while in our tests the electrons' masses of 12 semiconductors were 8% off HSE06's."}, "notes": ["A carrier's mass is the harmonic mean over directions.", "The distance to the next band is the least at one k-point, among the states within 0.1 eV of the edge.", "Values are capped at 50 mₑ. A heavier mass is only rough, and the interpolation's noise can make it far too light.", "Coordinates of k are in the reciprocal axes of the conventional cell.", "The remaining notes are on the crystal's structure and ground state.", "The gap in r²SCAN is typically 20 to 30% too narrow, by our tests."], "caution": "The crystal's structure or ground state is in some doubt; see the notes after the results.", "values": {"electron_mass_mₑ": 0.48, "electron_masses_by_direction_mₑ": {"at 4° from the normal to the ab plane": 0.45, "along b": 0.48, "at 4° from a": 0.53}, "electron_density_of_states_mass_mₑ": 0.48, "effective_density_of_conduction_states_at_300_K_per_cm3": 8.2e+18, "conduction_bottom_at": "Γ", "distance_to_the_next_conduction_band_eV": 2.05, "hole_mass_mₑ": 6.1, "hole_masses_by_direction_mₑ": {"along a": 2.1, "along b": 44, "normal to the ab plane": "over 50"}, "hole_density_of_states_mass_mₑ": 22, "effective_density_of_valence_states_at_300_K_per_cm3": 2.5e+21, "valence_top_at": "zone-boundary point k = (0.5, 0, −1)", "distance_to_the_next_valence_band_eV": 0.0}, "structure": {"cell": {"a": 7.078, "b": 5.706, "c": 10.61, "beta": 132.14}, "sites": [["K", "4e", 0.1607, 0.0624, 0.2573], ["K", "4e", 0.2504, 0.6603, 0.1107], ["Be", "4e", 0.3998, 0.084, 0.0243], ["O", "4e", 0.2499, 0.2029, 0.058], ["O", "4e", 0.3265, 0.6392, 0.4088]], "relaxed_in": "r²SCAN", "starting_structure": "a calculated one from the Materials Project"}, "ground_state": {"method": "r²SCAN", "program": "dft", "energy_above_hull_meV_per_atom": 1, "magnetic_order": "none"}, "notes_on_the_results": {"notes": ["Holes, whose edge lies at the zone-boundary point k = (0.5, 0, −1): 2.14 mₑ along a, 44.3 along b and 1900 normal to the ab plane, with a harmonic mean of 6.11. Their density-of-states mass, with all bands and valleys, is 21.6 mₑ. At the edge's own wavevector, the next band lies 0.01 eV lower. Among the states within 0.1 eV of the edge, that vertical distance falls to zero.", "The remaining notes are on the crystal's structure and ground state.", "Learned potentials relaxed some other structures of this formula and put them higher, and DFT didn't calculate them, so one may still be lower."]}, "run_times": {"this_property": ["r²SCAN single point with band energies, 6 runs (20 atoms, 36 k-points): from 9 s (bands at 46 k-points) to 21 s (bands at 266 k-points) on 16 vCPUs (AMD EPYC), summing to 92 s.", "r²SCAN single point with band energies (20 atoms, 36 k-points, bands at 1 k-point): 11 s on 4 vCPUs (AMD EPYC).", "BoltzTraP2, band interpolation and Boltzmann transport (20 atoms, 5 bands, 619 irreducible k-points): 23 s on 4 vCPUs (AMD EPYC).", "Together these used 27 vCPU-minutes."]}}